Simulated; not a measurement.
{"formula": "PtAgTlH6", "space_group": "P312", "property": "band gap", "method": {"name": "HSE06, without phonons or spin–orbit coupling, but for the values that name the coupling", "program": "dft", "known_error": "In our tests on nine compounds of Pd, Pt or Ir without moments, none an oxide, fluoride or chloride, HSE06 missed the measured gap by 0.3 eV on average, either way."}, "notes": ["HSE06's band edges were sought on its k-mesh, at points where the ground state's bands lie at or near their edges, and where its own levels pointed to a narrower gap. So a place that symmetry doesn't fix is usually taken from those bands, and is only rough.", "The change that spin–orbit coupling makes to the gap is from HSE06 made self-consistent with it.", "Coordinates of k are in the reciprocal axes of the conventional cell."], "values": {"band_gap_eV": 1.5, "gap_type": "indirect", "valence_top_at": "near k = (0.15, −0.06, 0.47)", "conduction_bottom_at": "near k = (0.34, 0.33, 0.47)", "least_direct_gap_eV": 3.09, "least_direct_gap_at": "near k = (0.34, 0.33, 0.43)", "band_gap_with_spin_orbit_eV": 1.22, "least_direct_gap_with_spin_orbit_eV": 2.94}, "structure": {"cell": {"a": 5.02, "c": 5.339}, "sites": [["Pt", "1a", 0, 0, 0], ["Ag", "1c", "1/3", "2/3", 0], ["Tl", "1f", "2/3", "1/3", 0.5], ["H", "6l", 0.0062, 0.2703, 0.8185]], "relaxed_in": "r²SCAN", "starting_structure": "a calculated one from the Alexandria database"}, "ground_state": {"method": "r²SCAN", "program": "dft", "energy_above_hull_meV_per_atom": 47, "band_gap_eV": 1.04, "band_gap_with_spin_orbit_eV": 0.76, "magnetic_order": "none"}, "run_times": {"this_property": ["HSE06 single point with band energies, 2 runs (9 atoms, bands at 4 k-points): 11 s (48 k-points) and 35 s (135 k-points) on 16 vCPUs (Intel Xeon).", "HSE06+SOC single point with band energies (9 atoms, 48 k-points, bands at 4 k-points): 39 s on 16 vCPUs (AMD EPYC).", "Together these used 23 vCPU-minutes."]}}